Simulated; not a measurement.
{"formula": "Fe4Pt5", "space_group": "I4/mmm", "property": "Bader charges", "method": {"name": "r²SCAN, with Bader's analysis of the density", "program": "our DFT code", "known_error": "In our tests on over 100 crystals, our DFT code's and VASP's mean charges of an element differed by 0.01 e in the median, and by about 0.3 e at most, in perchlorates, where our DFT code's match a calculation with all the electrons."}, "notes": ["Sites are numbered by element in the order of the structure's list, and are given only where an element's atoms differ by 0.05 e or more.", "A Bader charge is not an oxidation state: in a salt it's usually smaller, and in an alloy it also counts how the atoms share the space.", "Our own script averages the atoms' charges, and gives any maximum of the density on a bond between two like atoms of a non-metal or metalloid to those atoms.", "Electrons between the atoms, as in an electride, count as an atom's unless the density has a maximum there.", "The values leave out spin–orbit coupling.", "The remaining notes are on the crystal's structure and ground state.", "r²SCAN puts the magnetic metals Cr, Fe and Co too low in energy beside many of their compounds, so one that has been made can seem unstable, most of all where that element is among its competing phases.", "r²SCAN can give a metal moments that are too large, or that the real one lacks, and can choose the wrong order."], "caution": "The crystal's structure or ground state is in some doubt; see the notes after the results.", "structure": {"cell": {"a": 8.023, "c": 3.973}, "sites": [["Fe", "8i", 0.3349, 0, 0], ["Pt", "2a", 0, 0, 0], ["Pt", "8h", 0.3295, 0.3295, 0]], "relaxed_in": "r²SCAN", "starting_structure": "a calculated one from the Alexandria database"}, "values": {"mean_charges_e": {"Fe": 0.66, "Pt": -0.53}, "charges_of_unlike_sites_e": {"Pt1": -0.41, "Pt2": -0.56}, "mean_basin_volumes_Å3": {"Fe": 10.8, "Pt": 16.9}}, "ground_state": {"method": "r²SCAN", "program": "our DFT code", "energy_above_hull_meV_per_atom": 82, "magnetic_order": "ferromagnetic", "kind_of_order_is_decided_in_this_method": false}, "notes_on_the_results": {"notes": ["The remaining notes are on the crystal's structure and ground state.", "The magnetic order is undecided, since the lowest states are too close to rank with confidence."]}, "run_times": {"this_property": ["Our DFT code, r²SCAN single point with Bader charges (9 atoms, 648 k-points, spin-polarised): 88 s on 4 vCPUs (AMD EPYC)."]}}